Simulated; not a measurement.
{"formula": "V12AuGa3", "space_group": "Pmmm", "property": "relaxed structure and formation energy", "method": {"name": "r²SCAN", "program": "our DFT code", "known_error": "On magnetic metals in our tests, it missed measured formation enthalpies by 0.08 eV per atom and volumes by 2% on average. Its competing phases and elements may have used any of our builds. Put on one zero, their energies agreed within 0.13 meV per atom in nine of ten, but about one magnetic run in fifty ended in another state."}, "notes": ["A learned potential took the relaxation's first steps, and DFT finished it. No distortion of lower symmetry was looked for, except any that an order of spins or orbitals brings, so the crystal may be unstable against one.", "The values with spin–orbit coupling rest on a further run, with no atom moved and the spins started along c. All the others leave it out. In our tests on six compounds, our DFT code and VASP differed by 0.01 eV per atom on average in the coupling's effect on the formation energy.", "The hull is built from a list of measured and predicted phases of these elements, in the same method. Most of those were relaxed by a learned potential and then loosely by DFT, which in a few left the potential's cell as it was.", "In our tests the cohesive energies of 22 transition metals missed by 0.4 eV per atom on average, and a compound carries its elements' errors in proportion.", "The states at the Fermi level are averaged over about 0.1 eV.", "A label such as V1 counts that element's sites, in the structure's order.", "The formation energy is relative to bcc V, fcc Au and α-Ga.", "Our list of phases has no other structure of this formula, so none was compared.", "r²SCAN can give a metal moments that are too large, or that the real one lacks, and can choose the wrong order."], "caution": "Some of these results are doubtful; see the notes after them.", "structure": {"cell": {"a": 4.821, "b": 4.816, "c": 9.654}, "sites": [["V", "2i", 0.248, 0, 0], ["V", "2j", 0.2502, 0, 0.5], ["V", "2r", 0, 0.5, 0.1248], ["V", "2r", 0, 0.5, 0.3733], ["V", "4v", 0.5, 0.2496, 0.2528], ["Au", "1f", 0.5, 0.5, 0], ["Ga", "1h", 0.5, 0.5, 0.5], ["Ga", "2q", 0, 0, 0.2505]], "relaxed_in": "r²SCAN", "before_relaxation": {"source": "a calculated one from the Alexandria database", "space_group": "Pmmm", "cell": {"a": 4.801, "b": 4.809, "c": 9.608}, "sites": [["V", "2i", 0.2473, 0, 0], ["V", "2j", 0.2528, 0, 0.5], ["V", "2r", 0, 0.5, 0.1231], ["V", "2r", 0, 0.5, 0.3706], ["V", "4v", 0.5, 0.2496, 0.2543], ["Au", "1f", 0.5, 0.5, 0], ["Ga", "1h", 0.5, 0.5, 0.5], ["Ga", "2q", 0, 0, 0.2512]]}}, "values": {"formation_energy_eV_per_atom": -0.218, "energy_above_hull_meV_per_atom": 20, "cohesive_energy_eV_per_atom": 4.47, "band_gap_eV": 0.0, "states_at_fermi_level_per_eV_per_atom": 0.95, "unenhanced_sommerfeld_coefficient_mJ_per_K2_per_mol_of_atoms": 2.24, "density_g_per_cm3": 7.54, "volume_Å3_per_atom": 14.01, "magnetic_order": "antiferromagnetic", "kind_of_order_is_decided_in_this_method": true, "net_moment_μB_per_formula_unit": 0.0, "formation_energy_with_spin_orbit_eV_per_atom": -0.229, "band_gap_with_spin_orbit_eV": 0.0, "states_at_fermi_level_with_spin_orbit_per_eV_per_atom": 0.95, "dimensions_of_bonding": 3, "is_polar": false, "nearest_neighbours_Å": {"V–V": 2.39, "V–Ga": 2.67, "V–Au": 2.69}, "neighbours": {"V1 and V3": "10 V (2 at 2.39 to 2.43 and 8 at 2.95 to 2.98 Å), 2 Au at 2.69 to 2.70 Å and 2 Ga at 2.70 Å", "V2 and V4": "10 V (2 at 2.40 to 2.45 and 8 at 2.93 to 2.96 Å) and 4 Ga at 2.68 to 2.70 Å", "V5": "10 V (2 at 2.40 to 2.41 and 8 at 2.93 to 2.98 Å), 3 Ga (1 at 2.67 and 2 at 2.69 Å) and 1 Au at 2.72 Å", "Au": "12 V (4 at 2.69, 4 at 2.70 and 4 at 2.72 Å) [icosahedron]", "Ga1 and Ga2": "12 V at 2.67 to 2.70 Å [icosahedron]"}, "lowest_mixture_of_other_formulas": [{"formula": "V3Ga", "space_group": "Fm-3m", "share_of_atoms": 0.75, "formation_energy_eV_per_atom": -0.278, "structure_is_from": "our own calculations"}, {"formula": "V3Au", "space_group": "Pm-3n", "share_of_atoms": 0.25, "formation_energy_eV_per_atom": -0.121, "structure_is_from": "the Materials Project"}], "energy_above_that_mixture_meV_per_atom": 20}, "notes_on_the_results": {"notes": ["The relaxed crystal is itself among the listed phases, one from Alexandria.", "In its magnetic order, a distortion shifts atoms by up to 0.08 Å, which is averaged out in the structure that is given."]}, "run_times": {"relaxation_and_ground_state": ["The learned potential PET-OMat, first guess at the structure, which DFT may not use (16 atoms): 10 s on 4 vCPUs (AMD EPYC).", "Our DFT code, r²SCAN single point, 3 runs (16 atoms): from 18 s (196 k-points, light settings) to 40 s (48 k-points, spin-polarised) on 4 vCPUs, summing to 88 s.", "Our DFT code, r²SCAN single point, 62 runs (spin-polarised): from 10 s (16 atoms, 196 k-points, light settings) to 4.4 min (32 atoms, 216 k-points) on 16 vCPUs, summing to 60 min.", "Our DFT code, r²SCAN single point (16 atoms, 448 k-points, spin-polarised): 4 s on one H100 GPU.", "Our DFT code, r²SCAN relaxation, 9 runs (spin-polarised): from 32 s (16 atoms, 180 k-points, 7 steps) to 4.2 min (16 atoms, 180 k-points, 9 steps) on 16 vCPUs, summing to 17 min.", "Our DFT code, r²SCAN single point, 4 runs (16 atoms, 196 k-points, spin-polarised, light settings): 70 s to 5.5 min each on 16 vCPUs, summing to 14 min.", "Our DFT code, r²SCAN relaxation (16 atoms, 448 k-points, spin-polarised, 3 steps): 5.5 min on 16 vCPUs (AMD EPYC).", "Our DFT code, r²SCAN single point with band energies (16 atoms, 432 k-points, bands at 499 k-points, spin-polarised): 3.8 min on 16 vCPUs (AMD EPYC).", "Our DFT code, r²SCAN single point with density of states (16 atoms, 72 k-points, 576-point k-mesh for the density of states, spin-polarised): 60 s on 16 vCPUs (Intel Xeon).", "Our DFT code, r²SCAN+SOC single point with density of states (16 atoms, 72 k-points, 576-point k-mesh for the density of states): 2.7 min on 16 vCPUs (AMD EPYC).", "Together these used 28 vCPU-hours and 4 s of an H100."]}}